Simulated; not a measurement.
{"formula": "LaAlGe", "space_group": "I4_1md", "property": "electron–phonon coupling and superconductivity", "method": {"name": "An attempt at harmonic phonons and their coupling to the electrons by linear response in r²SCAN, without spin–orbit coupling, and then at the isotropic Eliashberg equations, with an assumed μ* of 0.13, the conventional value (arXiv:cond-mat/9604124), which we take at the phonons' root mean square energy", "program": "dft"}, "notes": ["The DFT code relaxed the crystal again in r²SCAN, where its volume is the same. Linear response gave its harmonic phonons and their coupling to the electrons, on a mesh that stands for a supercell 12 Å wide. The electrons' smearing of 0.4 eV, with which the phonons were calculated, can hide a weak charge-density wave. For the sums over the Fermi surface, the phonons and their coupling were interpolated onto a much denser mesh."], "caution": "Some of these results are doubtful; see the notes after them.", "structure": {"cell": {"a": 4.377, "c": 14.759}, "sites": [["La", "4a", 0, 0, 0], ["Al", "4a", 0, 0, 0.4167], ["Ge", "4a", 0, 0, 0.5837]], "relaxed_in": "r²SCAN", "starting_structure": "a measured one from the Crystallography Open Database"}, "values": {"electron_phonon_coupling_lambda": null, "superconducting_temperature_K": null}, "measured": ["The measured Sommerfeld coefficient is 0.93 mJ/K² per mole of formula units, below 10 K, from the heat capacity, on a single crystal (Hodovanets et al., arXiv:1808.04434, 2018).", "A measured coefficient includes the enhancement of the electrons' mass by phonons and by spin fluctuations."], "ground_state": {"method": "r²SCAN", "program": "dft", "energy_above_hull_meV_per_atom": 0, "magnetic_order": "none"}, "notes_on_the_results": {"notes": ["No value is given. It is a semimetal or a poor metal, with a plasma energy of 1.3 eV in r²SCAN, whose few carriers depend too much on the functional and the mesh.", "The run's numbers follow all the same. They may be far off.", "Coupling: λ = 0.09, with 0.09 states per eV per atom at r²SCAN's Fermi level. The density of states is averaged over much less than 0.1 eV, and a mean over that range differs from it. The phonons that couple have a logarithmic mean of 16.9 meV and a root mean square of 22.0 meV, so λ⟨ω²⟩ = 42 meV². That product goes inversely as the mass of the atoms that move, so it weighs light atoms most, and compares the strength of scattering only between crystals of like masses. The highest phonon is 43.8 meV.", "Phonons under 16.4 meV give half of λ. By wavevector, the 21% of the zone that couples most strongly gives half. The three lowest of the 18 branches give 16%. By the atoms that move, La gives 0.03, Al gives 0.03 and Ge gives 0.03.", "Transition: the isotropic Eliashberg equations give none down to 0.1 K with an assumed repulsion of μ* = 0.13, or even 0.10.", "The coupling makes the electrons 1 + λ = 1.09 times as heavy, and with that their heat capacity over the temperature is γ = 0.67 mJ/(mol K²) per formula unit. The bands alone give a plasma energy of E = 1.3 eV and a Fermi speed of v = 0.41 × 10⁶ m/s, in the mean over directions. With no isotropic transition, no gap, penetration depth or coherence length is given.", "With an eighth of the points on the mesh for the Fermi surface, λ comes out 2% higher. The full mesh's density of states is within 3% of the converged one. The phonons' own mesh wasn't refined. The phonons were calculated directly at none of the wavevectors that would double the primitive cell, so an instability there could be missed."], "on_the_method": {"known_error": "In our tests on 39 superconductors it gave 0.3 to 5.5 times the measured transition temperature, and typically 1.3 times, on 20 its λ was typically 1.5 times the value inferred from experiment, and a few metals that hardly superconduct, or don't, got transitions of up to 12 K. Those runs had passed the checks that this one failed."}}, "run_times": {"this_property": ["r²SCAN single point, 2 runs (6 atoms): 8 s (64 k-points) and 29 s (800 k-points) on 4 vCPUs (Intel Xeon).", "r²SCAN relaxation (6 atoms, 288 k-points, 2 steps): 11 s on 4 vCPUs (Intel Xeon).", "r²SCAN DFPT electron–phonon coupling with its ground state, Boltzmann resistivity and Eliashberg equations (6 atoms, 243 k-points, 9-point q-mesh, 4,608-point fine k- and q-mesh): 16 min on 16 vCPUs (AMD EPYC).", "Together these used 4.4 vCPU-hours."]}}